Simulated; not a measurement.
{"formula": "C4H18N2O9P2", "space_group": "P-1", "property": "electric field gradients and quadrupole couplings", "method": {"name": "r²SCAN+rVV10", "program": "dft", "known_error": "In our tests on 74 crystals, 83 quadrupole couplings of various elements lay typically 10% from the measured ones, and within 25% four times in five, though small ones can be far off."}, "notes": ["The gradients are for atoms at rest. Vzz is the tensor's principal value of largest size. A coupling is the size of eQVzz/h, for the isotope's tabulated quadrupole moment Q (Stone, IAEA, INDC(NDS)-0833, 2021). A site's number counts its element's sites in the structure's order.", "Our tests had no ²H, and no ¹⁴N in a molecule. Where water or a CH₃, NH₃ or NH₄ group turns, a measured coupling is an average, and can be far smaller.", "The remaining notes are on the crystal's structure and ground state.", "In a crystal of molecules, the gap in r²SCAN+rVV10 was typically 35 to 45% narrower than by G₀W₀ in our tests."], "caution": "Some of these results are doubtful; see the notes after them.", "values": {"sites": {"C1": {"Vzz_1e21_V_per_m2": 3.65, "asymmetry": 0.16}, "C2": {"Vzz_1e21_V_per_m2": 3.69, "asymmetry": 0.25}, "C3": {"Vzz_1e21_V_per_m2": 3.63, "asymmetry": 0.25}, "C4": {"Vzz_1e21_V_per_m2": 3.57, "asymmetry": 0.23}, "H1": {"Vzz_1e21_V_per_m2": 2.66, "asymmetry": 0.06, "isotope": "2H", "quadrupole_coupling_size_MHz": 0.184, "highest_NQR_line_MHz": 0.141}, "H2": {"Vzz_1e21_V_per_m2": 2.63, "asymmetry": 0.06, "isotope": "2H", "quadrupole_coupling_size_MHz": 0.182, "highest_NQR_line_MHz": 0.139}, "H3": {"Vzz_1e21_V_per_m2": 2.69, "asymmetry": 0.06, "isotope": "2H", "quadrupole_coupling_size_MHz": 0.186, "highest_NQR_line_MHz": 0.142}, "H4": {"Vzz_1e21_V_per_m2": 2.64, "asymmetry": 0.07, "isotope": "2H", "quadrupole_coupling_size_MHz": 0.182, "highest_NQR_line_MHz": 0.14}, "H5": {"Vzz_1e21_V_per_m2": 2.68, "asymmetry": 0.04, "isotope": "2H", "quadrupole_coupling_size_MHz": 0.185, "highest_NQR_line_MHz": 0.141}, "H6": {"Vzz_1e21_V_per_m2": 2.72, "asymmetry": 0.06, "isotope": "2H", "quadrupole_coupling_size_MHz": 0.188, "highest_NQR_line_MHz": 0.144}, "H7": {"Vzz_1e21_V_per_m2": 2.61, "asymmetry": 0.05, "isotope": "2H", "quadrupole_coupling_size_MHz": 0.18, "highest_NQR_line_MHz": 0.138}, "H8": {"Vzz_1e21_V_per_m2": 2.62, "asymmetry": 0.06, "isotope": "2H", "quadrupole_coupling_size_MHz": 0.181, "highest_NQR_line_MHz": 0.139}, "H9": {"Vzz_1e21_V_per_m2": 2.28, "asymmetry": 0.12, "isotope": "2H", "quadrupole_coupling_size_MHz": 0.158, "highest_NQR_line_MHz": 0.123}, "H10": {"Vzz_1e21_V_per_m2": 2.28, "asymmetry": 0.04, "isotope": "2H", "quadrupole_coupling_size_MHz": 0.157, "highest_NQR_line_MHz": 0.119}, "H11": {"Vzz_1e21_V_per_m2": 3.3, "asymmetry": 0.17, "isotope": "2H", "quadrupole_coupling_size_MHz": 0.228, "highest_NQR_line_MHz": 0.181}, "H12": {"Vzz_1e21_V_per_m2": 2.46, "asymmetry": 0.02, "isotope": "2H", "quadrupole_coupling_size_MHz": 0.17, "highest_NQR_line_MHz": 0.128}, "H13": {"Vzz_1e21_V_per_m2": 2.52, "asymmetry": 0.01, "isotope": "2H", "quadrupole_coupling_size_MHz": 0.174, "highest_NQR_line_MHz": 0.131}, "H14": {"Vzz_1e21_V_per_m2": 2.14, "asymmetry": 0.15, "isotope": "2H", "quadrupole_coupling_size_MHz": 0.148, "highest_NQR_line_MHz": 0.116}, "H15": {"Vzz_1e21_V_per_m2": 2.58, "asymmetry": 0.02, "isotope": "2H", "quadrupole_coupling_size_MHz": 0.178, "highest_NQR_line_MHz": 0.134}, "H16": {"Vzz_1e21_V_per_m2": 3.15, "asymmetry": 0.17, "isotope": "2H", "quadrupole_coupling_size_MHz": 0.217, "highest_NQR_line_MHz": 0.172}, "H17": {"Vzz_1e21_V_per_m2": 2.48, "asymmetry": 0.03, "isotope": "2H", "quadrupole_coupling_size_MHz": 0.171, "highest_NQR_line_MHz": 0.13}, "H18": {"Vzz_1e21_V_per_m2": 2.92, "asymmetry": 0.03, "isotope": "2H", "quadrupole_coupling_size_MHz": 0.201, "highest_NQR_line_MHz": 0.153}, "P1": {"Vzz_1e21_V_per_m2": 5.95, "asymmetry": 0.86}, "P2": {"Vzz_1e21_V_per_m2": 5.45, "asymmetry": 0.79}, "O1": {"Vzz_1e21_V_per_m2": 10.8, "asymmetry": 0.86, "isotope": "17O", "quadrupole_coupling_size_MHz": 6.7, "highest_NQR_line_MHz": 1.81}, "O2": {"Vzz_1e21_V_per_m2": 7.41, "asymmetry": 0.2, "isotope": "17O", "quadrupole_coupling_size_MHz": 4.59, "highest_NQR_line_MHz": 1.37}, "O3": {"Vzz_1e21_V_per_m2": -16.5, "asymmetry": 0.93, "isotope": "17O", "quadrupole_coupling_size_MHz": 10.2, "highest_NQR_line_MHz": 2.74}, "O4": {"Vzz_1e21_V_per_m2": 7.98, "asymmetry": 0.25, "isotope": "17O", "quadrupole_coupling_size_MHz": 4.94, "highest_NQR_line_MHz": 1.46}, "O5": {"Vzz_1e21_V_per_m2": -15.8, "asymmetry": 0.99, "isotope": "17O", "quadrupole_coupling_size_MHz": 9.75, "highest_NQR_line_MHz": 2.59}, "O6": {"Vzz_1e21_V_per_m2": 7.81, "asymmetry": 0.18, "isotope": "17O", "quadrupole_coupling_size_MHz": 4.84, "highest_NQR_line_MHz": 1.44}, "O7": {"Vzz_1e21_V_per_m2": 10.9, "asymmetry": 0.69, "isotope": "17O", "quadrupole_coupling_size_MHz": 6.76, "highest_NQR_line_MHz": 1.88}, "O8": {"Vzz_1e21_V_per_m2": 8.05, "asymmetry": 0.16, "isotope": "17O", "quadrupole_coupling_size_MHz": 4.99, "highest_NQR_line_MHz": 1.49}, "O9": {"Vzz_1e21_V_per_m2": 12.6, "asymmetry": 0.5, "isotope": "17O", "quadrupole_coupling_size_MHz": 7.82, "highest_NQR_line_MHz": 2.25}, "N1": {"Vzz_1e21_V_per_m2": 2.41, "asymmetry": 0.22, "Vzz_axis": "towards a neighbouring C", "isotope": "14N", "quadrupole_coupling_size_MHz": 1.19, "highest_NQR_line_MHz": 0.959}, "N2": {"Vzz_1e21_V_per_m2": 2.41, "asymmetry": 0.54, "Vzz_axis": "towards a neighbouring C", "isotope": "14N", "quadrupole_coupling_size_MHz": 1.19, "highest_NQR_line_MHz": 1.05}}}, "structure": {"cell": {"a": 7.967, "b": 8.691, "c": 8.86, "alpha": 93.07, "beta": 93.03, "gamma": 108.99}, "sites": [["C", "2i", 0.1175, 0.2183, 0.0445], ["C", "2i", 0.132, 0.3846, 0.1145], ["C", "2i", 0.1565, 0.2025, 0.5732], ["C", "2i", 0.1769, 0.3657, 0.6535], ["H", "2i", 0, 0.3816, 0.1464], ["H", "2i", 0.0191, 0.1822, 0.9476], ["H", "2i", 0.0289, 0.1555, 0.5075], ["H", "2i", 0.0629, 0.352, 0.7222], ["H", "2i", 0.0788, 0.127, 0.1273], ["H", "2i", 0.1647, 0.1142, 0.6539], ["H", "2i", 0.1776, 0.4772, 0.0327], ["H", "2i", 0.1757, 0.4545, 0.5705], ["H", "2i", 0.23, 0.7482, 0.5279], ["H", "2i", 0.2779, 0.1084, 0.404], ["H", "2i", 0.2827, 0.5338, 0.2838], ["H", "2i", 0.2845, 0.1038, 0.9472], ["H", "2i", 0.2944, 0.3009, 0.3882], ["H", "2i", 0.3236, 0.8308, 0.028], ["H", "2i", 0.3341, 0.301, 0.9116], ["H", "2i", 0.3862, 0.5382, 0.7545], ["H", "2i", 0.388, 0.2457, 0.0839], ["H", "2i", 0.4233, 0.2546, 0.5237], ["P", "2i", 0.3469, 0.853, 0.2777], ["P", "2i", 0.3438, 0.8542, 0.7483], ["O", "2i", 0.1843, 0.7785, 0.6263], ["O", "2i", 0.2141, 0.9406, 0.2782], ["O", "2i", 0.2565, 0.4206, 0.2427], ["O", "2i", 0.2732, 0.9053, 0.8902], ["O", "2i", 0.3409, 0.418, 0.7444], ["O", "2i", 0.3285, 0.721, 0.3868], ["O", "2i", 0.3613, 0.7764, 0.1171], ["O", "2i", 0.4551, 0.7458, 0.7663], ["O", "2i", 0.456, 0.018, 0.6727], ["N", "2i", 0.2923, 0.2186, 0.9933], ["N", "2i", 0.2988, 0.2187, 0.4677]], "relaxed_in": "r²SCAN+rVV10", "starting_structure": "a measured one from the Crystallography Open Database"}, "ground_state": {"method": "r²SCAN+rVV10", "program": "dft", "energy_above_hull_meV_per_atom": 83, "magnetic_order": "none"}, "notes_on_the_results": {"notes": ["By Löwdin's projections, N1's p orbital along the axis of Vzz holds 1.27 electrons, and the two across it 1.42 each on average; N2's p orbital along the axis of Vzz holds 1.27 electrons, and the two across it 1.42 each on average. These counts move charge from anions to cations, so they compare only between sites with like neighbours, and to about 0.03 electron. In our tests an imbalance of under 0.2 electron followed the gradient poorly.", "Where the asymmetry is near 1, Vzz's sign and axis say little.", "The remaining notes are on the crystal's structure and ground state.", "Its volume ends 5% smaller than in the measured structure from which it began. The calculation leaves out thermal and zero-point expansion."]}, "run_times": {"this_property": ["r²SCAN+rVV10 single point with electric field gradients (70 atoms, 72 k-points): 73 s on 16 vCPUs (Intel Xeon).", "r²SCAN+rVV10 single point (70 atoms, 72 k-points): 72 s on 16 vCPUs (Intel Xeon).", "Together these used 39 vCPU-minutes."]}}